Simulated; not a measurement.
{"formula": "PdGe4", "space_group": "P4/nbm", "property": "electric field gradients and quadrupole couplings", "method": {"name": "r²SCAN+rVV10", "program": "our DFT code", "known_error": "In our tests on 74 crystals, 83 quadrupole couplings of various elements lay typically 10% from the measured ones, and within 25% four times in five, though small ones can be far off."}, "notes": ["The gradients are for atoms at rest. Vzz is the tensor's principal value of largest size. A coupling is the size of eQVzz/h, for the isotope's tabulated quadrupole moment Q (Stone, IAEA, INDC(NDS)-0833, 2021).", "The gradient at Pd is what is left of large parts that cancel. In our repeats of gradients over 0.3 × 10²¹ V/m² that passed our other checks, our DFT code's and VASP's sizes differed by over a quarter at 3 of 36 sites of Pd and 12 of 55 of Pt."], "caution": "Some of these results are doubtful; see the notes after them.", "structure": {"origin_choice": 2, "cell": {"a": 5.743, "c": 5.47}, "sites": [["Pd", "2a", 0.25, 0.25, 0], ["Ge", "8m", 0.0619, 0.9381, 0.2824]], "relaxed_in": "r²SCAN+rVV10", "starting_structure": "a guess, made by putting other elements into a structure that a learned potential had relaxed, and scaling its cell"}, "values": {"sites": {"Pd": {"Vzz_1e21_V_per_m2": -0.59, "asymmetry": 0.0, "isotope": "105Pd", "quadrupole_coupling_size_MHz": 9.43, "highest_NQR_line_MHz": 2.83}, "Ge": {"Vzz_1e21_V_per_m2": 6.97, "asymmetry": 0.14, "Vzz_axis": "at 84° to its shortest bond (to Ge)", "isotope": "73Ge", "quadrupole_coupling_size_MHz": 33.0, "highest_NQR_line_MHz": 5.49}}}, "ground_state": {"method": "r²SCAN+rVV10", "program": "our DFT code", "energy_above_hull_meV_per_atom": 253, "magnetic_order": "none"}, "notes_on_the_results": {"notes": ["Among the atoms of Ge, Vzz lies along 4 different directions.", "By Löwdin's projections, Ge's p orbital along the axis of Vzz holds 0.75 electrons, and the two across it 0.86 each on average. These counts move charge from anions to cations, so they compare only between sites with like neighbours, and to about 0.03 electron. In our tests an imbalance of under 0.2 electron followed the gradient poorly.", "At Pd, a coarser mesh of k-points may change the gradient by up to a quarter, or by 0.04 × 10²¹ V/m² where it is small.", "The remaining notes are on the crystal's structure and ground state.", "The crystal's strongest bonds, judged by their lengths, formed layers before its relaxation, and now form a three-dimensional network.", "Another structure of this formula, one built by analogy in space group Ccce, lies 31 meV per atom below the crystal."]}, "run_times": {"this_property": ["Our DFT code, r²SCAN+rVV10 single point with electric field gradients, 2 runs (10 atoms): 7 s (1,024 k-points) and 12 s (2,178 k-points) on 16 vCPUs (AMD EPYC).", "Our DFT code, r²SCAN+rVV10 single point (10 atoms, 490 k-points): 22 s on 4 vCPUs (AMD EPYC).", "Together these used 6.5 vCPU-minutes."]}}